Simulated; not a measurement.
{"property": "migration barrier, by several methods", "host": "HfO2", "host_structure": "polar orthorhombic", "defect": "interstitial P", "charge": -1, "unpaired_electrons": 0, "definition": "The highest point of the lowest path that was found on which the guest can travel without end in at least one direction, counted from the defect's lowest form (a form is a relaxed local minimum), at a fixed charge and spin. As for diffusion in equilibrium, the path needn't pass through that form, though a guest that starts there has to get out of it first. The guest may take a host atom's site while that atom stays beside it (within 3.3 Å for the lowest form, unless the path has a lower one, and about 4.7 Å on the way, or 0.3 Å more in the larger cell). It leaves out the energy to form the defect, and any trapping at others. That path is r²SCAN's, for travel along [1 0 0]. A rough first look in r²SCAN tried the charges +5, +3, +1 and −1. This one was taken as the lowest of those over part of the gap. It needn't be the stable one at a given Fermi level.", "in_every_method": "The structures are r²SCAN's, in fixed supercells on the host's r²SCAN lattice, and the other methods' values are at those. A method shares the doubts of those that it builds on. There is no zero-point, thermal or spin–orbit term, and the two functionals have no added dispersion term. The values are for supercells with no spin polarisation, and a state with opposite moments on two parts of the defect can be lower. A charged cell has a uniform background, and no correction, which would nearly cancel in a barrier.", "check_against_measurements": "The only measured barriers of interstitials in oxides were of H, Li and He in TiO₂, SnO₂ and In₂O₃. The methods agreed far better with each other than with those. The search can miss a lower form or path, which no later method would mend, and a measured barrier can include trapping or be along a harder direction.", "methods": [{"method": "r²SCAN", "program": "dft", "how": "Plane-wave PAW DFT, on the host's r²SCAN lattice, with the supercell fixed and all atoms free. Forms were relaxed from many starts and joined by climbing-image elastic bands, in r²SCAN at 420 eV, in 96 sites with one mean-value k-point. The search then went on from its low forms and hops in 288 sites with the Γ point. In all it took 223 relaxations and 194 bands in r²SCAN. r²SCAN's barrier is from single points on the deciding structures, at 520 eV with one mean-value k-point. Those runs were made earlier, and aren't among the times below.", "known_error": "It missed 5 measured barriers in oxides by 0.42 eV on average (at worst 1.16 too low).", "barrier_eV": 0.67}, {"method": "HSE06", "program": "dft", "how": "r²SCAN's value, plus the change from r²SCAN to HSE06 in self-consistent single points, in 96 sites at 520 eV with one mean-value k-point.", "known_error": "It missed 5 measured barriers in oxides by 0.44 eV on average (at worst 1.17 too low).", "barrier_eV": 0.67}, {"method": "RPA+ on r²SCAN's orbitals", "program": "dft", "how": "r²SCAN's value, plus the change from r²SCAN to exact exchange with random-phase correlation and a local short-range correction, evaluated once on r²SCAN's orbitals. That is for the whole cell of 96 sites at 500 eV, without the cores' correlation, at the one k-point (½, ½, 0).", "known_error": "It missed 5 measured barriers in oxides by 0.47 eV on average (at worst 1.16 too low). Another k-point moved its change by up to 0.24 eV in a test with a small gap, and by 0.03 or less in four others.", "barrier_eV": 0.7, "each_run_with_its_scf": ["62.1 minutes on 60 vCPUs, with 38 GiB", "62.0 minutes on 60 vCPUs, with 38 GiB"]}, {"method": "RPA+ on HSE06's orbitals", "program": "dft", "how": "HSE06's value, plus the change from HSE06 to exact exchange with random-phase correlation and a local short-range correction, evaluated once on HSE06's orbitals. That is for the whole cell of 96 sites at 500 eV, without the cores' correlation, at the one k-point (½, ½, 0).", "known_error": "It missed 5 measured barriers in oxides by 0.47 eV on average (at worst 1.16 too low). Other k-points moved its change by up to 0.05 eV in five hops in Si and Ge.", "barrier_eV": 0.69, "each_run_with_its_scf": ["65.0 minutes on 60 vCPUs, with 60 GiB", "86.9 minutes on 60 vCPUs, with 60 GiB"]}, {"method": "CCSD(T) embedded in RPA+", "program": "dft", "how": "The value in RPA+ on HSE06's orbitals, plus the change when coupled cluster with singles, doubles and perturbative triples replaces it for a region around the defect, in the same cell and at the same k-point. It keeps about 8 to 11 virtual natural orbitals for each occupied one, with an MP2 correction for more. The rest of the crystal stays in RPA+.", "known_error": "It missed 5 measured barriers in oxides by 0.46 eV on average (at worst 1.13 too low). A larger region or more virtual orbitals moved it by up to 0.03 eV in five simple closed-shell hops.", "why_null": "It wasn't run, since a region of whole shells, with all the nearest neighbours of the atoms that change, would have over about 48 occupied orbitals, the limit that was set for these machines' memory.", "barrier_eV": null}], "structures": {"about": "r²SCAN's places in the smaller cell, in Å, of the atoms near the change, at the minimum and then at the saddle, where like atoms are paired by nearness. The saddle needn't lie beside the minimum, so the arrows needn't show a single hop, and an atom's periodic image may be nearer to the guest than the place that is shown.", "unit_cell_ang": [[5.246, 0.0, 0.0], [0.0, 5.03, 0.0], [0.0, 0.0, 5.059]], "supercell_ang": [[10.493, 0.0, 0.0], [5.246, 10.061, 0.0], [5.246, 0.0, 10.118]], "atoms": ["P 0.00 0.00 0.00 → -0.90 0.23 -1.59", "O 1.01 -0.87 0.98 → -0.13 -0.16 0.48", "O 2.39 -2.55 1.39 → 1.83 -1.91 1.67", "O -1.46 0.01 -2.80 → -1.48 0.41 -3.22", "Hf 3.00 -3.38 3.03 → 2.89 -3.27 2.95", "Hf 0.73 2.20 0.49 → 0.59 1.73 0.46", "Hf -2.17 -1.07 0.42 → -2.01 -0.90 0.47", "Hf 0.68 -3.19 0.47 → 0.63 -3.32 0.46", "Hf 3.21 -0.93 0.46 → 3.29 -0.94 0.43", "Hf 0.18 -0.80 2.96 → 0.24 -0.90 2.85", "Hf 0.32 -1.02 -2.30 → 0.63 -1.40 -2.22", "O 4.66 -2.19 1.68 → 4.45 -2.33 1.66", "Hf -2.33 1.71 -2.11 → -2.42 1.97 -1.98", "O 1.12 -4.29 2.36 → 1.14 -4.28 2.29", "O 1.69 -1.98 -1.01 → 1.86 -1.98 -0.81", "O -0.82 -2.38 1.72 → -0.84 -2.39 1.68", "O 1.05 1.05 2.58 → 1.13 0.85 2.37", "O 1.69 -1.88 4.07 → 1.68 -1.89 4.17", "O -1.62 -0.01 2.44 → -1.62 -0.05 2.50", "O 2.33 -4.40 -0.45 → 2.40 -4.27 -0.25", "O 2.48 0.94 -0.19 → 2.35 0.73 -0.29", "O 1.19 0.74 -2.84 → 1.34 0.49 -3.01", "O -0.96 -2.33 -0.89 → -0.75 -2.51 -0.89", "O -2.83 0.71 -0.28 → -2.88 0.94 0.08", "O 3.67 0.01 2.32 → 3.73 0.03 2.25", "O -0.90 2.72 -0.84 → -1.01 2.95 -0.76", "O 4.28 -2.34 -0.84 → 4.40 -2.28 -0.85", "O 3.80 -4.99 2.20 → 3.78 -4.98 2.32", "O -0.76 2.70 -3.36 → -0.71 2.82 -3.32", "O -0.82 -2.38 -3.45 → -0.73 -2.29 -3.46", "O -0.79 2.78 1.73 → -0.81 2.69 1.73"]}, "run_times": ["r²SCAN single point, in the DFT code, 2 runs (97 atoms): 17 s each on 16 vCPUs (AMD EPYC).", "HSE06 single point, in the DFT code, 2 runs (97 atoms): 81 to 82 s each on 16 vCPUs (AMD EPYC).", "RPA+ single point on r²SCAN's orbitals, in the DFT code, 2 runs (97 atoms): 3,720 to 3,727 s each on 60 vCPUs (Intel Xeon).", "RPA+ single point on HSE06's orbitals, in the DFT code, 2 runs (97 atoms): 3,901 to 5,218 s each on 60 vCPUs (Intel Xeon)."]}